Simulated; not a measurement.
{"material": "amorphous SiO₂/largely crystalline HfO₂ with an oxide layer of 50% Ge and 50% La, at 3.6×10¹⁴ cations/cm²", "family": "thinner and thicker dipole layers between amorphous silica and largely crystalline hafnia", "design": {"dopant": "La", "codopant": "Ge", "share": 50, "cations": 4}, "added_cations_1e14_per_cm2": {"Ge": 1.81, "La": 1.81}, "method": "Learned potentials made this structure. NEP89 quenched the two films, and PET-MAD relaxed them, and then, with every mass set to 25 u, melted the middle of the stack at 5000 K, held it at 3200 K for 4.5 ps, cooled it to 1400 K in 9 ps and then to 100 K, and relaxed it. r²SCAN at 500 eV (PAW, Γ point, dipole correction) then relaxed it for up to 12 steps, towards 0.12 eV/Å. Atoms tagged 0 stayed where the potentials put them, and those tagged 2 moved as one body. The undoped stacks' and crystalline oxides' values were calculated beforehand in the DFT code, with the same PAW files. A threshold shift is the vacuum step of a blank, which is the same stack with a layer of HfO₂, less this stack's. The blank's layer has as many cations as this one. What HSE06 adds to the blank is taken from a blank with eight. No cell was tested for whether bonds still join the silica to the hafnia.", "check_against_measurements": "At this dose the method failed its check. With La, Al and Y, mean shifts from the blank were 0.165 V off, where predicting no shift gives 0.166, though the three came out in the measured order. From the stack with no layer, which wasn't the check's zero, they were 0.05 V off. The measured values were interpolated or scaled from other doses, and the other elements and quantities are unchecked at this one. No measured shift was compared for Ge. Measured with La alone, in other stacks: −55 mV for each 10¹⁴/cm² (Suarez-Segovia et al., IEEE Electron Device Letters), and −0.35 V from a cap of unknown dose (Sato et al., VLSI Symposium 2008).", "limits": "There is no silicon channel, gate metal or fixed charge, and the layer was put at the interface by hand. The potentials have no explicit long-range electrostatics. PET-MAD's energies favour large dipoles more than r²SCAN's do, so it probably exaggerates differences between layers. The slab's free faces can set its gap. The melt's height is fixed by an assumed volume for each oxide, which the added thickness mostly repeats.", "note": "This is one small glass. Its step scatters from glass to glass by 0.6 to 1.2 V, depending on the layer, so only the mean of many is a prediction. A state's shares are as the DFT code divides it among the atoms, and another division would give other shares.", "zero_of_the_shifts": "The blank only adds HfO₂ to HfO₂, which should shift nothing, yet its vacuum step lies 0.21 ± 0.05 V from that of the stack with no layer, for an unknown cause. So the zero of these shifts is unsure by about that much, and those from the blank were mostly more negative than the measured ones.", "threshold_shift_of_all_cells_V": {"mean": -0.225, "standard_error": 0.069, "cells": 127, "mean_from_the_stack_with_no_layer": -0.007}, "r2SCAN": {"vacuum_step_hafnia_less_silica_eV": -0.706, "slab_gap_eV": 3.393, "highest_filled_state_shares": {"O": 0.95, "Si": 0.01, "Hf": 0.04, "La": 0.0, "Ge": 0.0}, "lowest_empty_state_shares": {"O": 0.18, "Si": 0.02, "Hf": 0.03, "La": 0.76, "Ge": 0.02}, "threshold_shift_V": -0.723, "largest_force_left_eV_per_angstrom": 0.055, "dopants": {"Ge": {"effective_coordination_number": 3.96, "oxygen_bond_angstrom": 1.744, "share_of_its_oxygens_on_Si": 0.75, "share_of_its_oxygens_on_Hf": 0.38}, "La": {"effective_coordination_number": 4.66, "oxygen_bond_angstrom": 2.386, "share_of_its_oxygens_on_Si": 0.36, "share_of_its_oxygens_on_Hf": 0.73}}, "Si_O_Si_bridges": 41, "oxygens_on_one_Si": 14, "O_O_bonds": 0}, "structure_from_the_learned_potentials": {"cell_angstrom": [10.5, 10.5, 28.0], "elements": "O O O O O Si Si O O O O O O O Si O O Si O O O Si Si Si Si O O Si O O O Si O Si O O O O O O O Si O O O Si O Si O O Si Si O O Si O Si O O Si Si O O O Si O Si O O Si O Si O O O O Hf Hf O Hf Hf O O O O O O O O Hf O O Hf Hf O Hf O Hf Hf O O O Hf O Hf Hf O Hf O Hf O O O O Hf O Hf Hf O Hf O Hf O Hf O O O O O O O O O O O O O O O Hf Hf Hf O O La O O O O O O O La Ge Ge", "tags": "00010000110000011110000101110100111110010010011010111110110100111001111021121221221111122221212221111121122211212212122211121112221211222121211211111111111", "positions_angstrom": [[8.595, 2.858, 5.309], [7.49, 2.323, 7.62], [4.572, 2.184, 7.904], [5.82, 4.446, 11.501], [8.938, 7.068, 8.561], [7.246, 3.088, 6.21], [4.482, 1.883, 6.315], [7.182, 4.684, 6.493], [8.085, 3.56, 12.365], [4.655, 0.158, 9.516], [0.291, 10.341, 7.974], [3.583, 8.041, 5.857], [9.866, 8.601, 6.268], [5.073, 6.066, 6.422], [10.054, 2.414, 5.912], [10.307, 4.602, 11.707], [3.464, 3.875, 12.281], [4.187, 1.685, 9.367], [0.545, 6.036, 14.595], [5.875, 2.416, 5.63], [7.478, 7.368, 6.459], [3.532, 6.531, 6.461], [8.811, 2.454, 8.542], [5.512, 7.818, 11.42], [6.568, 6.095, 6.996], [8.831, 3.58, 9.672], [2.621, 1.814, 9.892], [4.036, 7.596, 15.75], [2.935, 6.519, 7.982], [3.562, 4.957, 9.926], [10.207, 0.818, 5.574], [3.209, 9.513, 6.445], [5.743, 2.399, 13.182], [9.833, 8.783, 11.832], [2.288, 9.847, 10.514], [3.493, 4.778, 14.746], [8.954, 1.123, 9.432], [2.65, 5.409, 5.648], [6.499, 6.269, 8.617], [5.052, 2.402, 10.513], [4.184, 0.282, 6.07], [2.167, 3.931, 6.189], [1.04, 5.799, 9.711], [8.343, 9.506, 8.086], [10.048, 2.59, 7.522], [7.683, 6.733, 9.614], [3.273, 1.007, 12.346], [9.527, 10.202, 8.984], [8.139, 5.686, 10.736], [0.786, 3.398, 5.485], [4.289, 5.046, 11.364], [2.102, 0.844, 11.146], [9.919, 9.439, 10.352], [4.39, 8.323, 10.358], [0.631, 5.976, 11.273], [2.064, 4.099, 7.823], [3.584, 9.461, 9.59], [4.662, 6.507, 11.925], [1.741, 9.798, 5.85], [8.83, 4.297, 11.094], [8.673, 8.107, 7.292], [3.147, 9.31, 8.047], [10.133, 7.215, 11.514], [5.988, 8.552, 12.783], [7.405, 8.694, 13.65], [3.262, 2.797, 5.784], [2.335, 5.307, 8.894], [6.912, 7.808, 10.55], [8.472, 9.382, 12.537], [6.526, 3.782, 12.794], [8.202, 7.391, 14.16], [0.245, 10.005, 6.384], [4.019, 2.852, 22.624], [10.142, 9.921, 18.862], [6.39, 4.778, 14.061], [1.577, 2.851, 22.685], [9.106, 1.349, 18.572], [2.726, 4.6, 22.259], [9.227, 8.1, 20.67], [1.04, 10.137, 17.307], [0.138, 6.35, 21.16], [9.267, 9.855, 22.62], [5.281, 6.437, 19.058], [10.33, 6.328, 19.11], [2.228, 1.328, 17.522], [5.312, 6.866, 15.05], [5.147, 9.84, 18.98], [9.267, 2.855, 22.623], [6.825, 2.852, 22.677], [2.725, 1.1, 22.258], [6.506, 1.103, 20.859], [0.076, 8.234, 16.726], [7.972, 4.602, 22.252], [3.857, 4.979, 18.542], [1.577, 9.849, 22.683], [0.14, 2.852, 21.154], [9.229, 1.109, 20.667], [1.059, 2.946, 16.894], [6.484, 2.724, 17.246], [3.575, 6.623, 16.949], [1.911, 5.92, 12.222], [1.149, 10.097, 15.276], [2.726, 8.099, 22.26], [5.321, 4.453, 16.82], [3.838, 7.93, 18.629], [5.388, 6.353, 21.15], [6.502, 4.603, 20.86], [7.973, 8.101, 22.252], [7.107, 9.707, 14.898], [6.391, 9.864, 16.781], [3.979, 1.103, 20.673], [7.581, 8.713, 17.795], [6.826, 6.353, 22.676], [4.019, 9.855, 22.63], [9.26, 7.89, 18.329], [3.977, 8.106, 20.673], [3.967, 0.951, 18.505], [7.976, 1.103, 22.25], [1.254, 1.101, 20.869], [0.141, 9.85, 21.154], [8.333, 6.153, 17.535], [9.27, 4.688, 18.553], [7.904, 3.106, 18.675], [5.388, 2.852, 21.151], [10.215, 1.23, 16.846], [7.539, 0.891, 17.483], [0.016, 2.865, 18.948], [1.252, 4.603, 20.873], [1.579, 6.35, 22.691], [4.022, 6.353, 22.627], [2.563, 9.533, 18.437], [6.827, 9.853, 22.678], [4.937, 2.804, 18.945], [4.58, 8.873, 16.573], [9.224, 4.608, 20.668], [3.975, 4.606, 20.67], [9.267, 6.352, 22.632], [5.144, 1.138, 16.869], [1.254, 8.097, 20.871], [0.861, 8.071, 14.776], [5.388, 9.853, 21.154], [1.812, 4.688, 13.855], [2.793, 7.888, 14.769], [6.504, 8.103, 20.861], [10.407, 0.96, 13.972], [7.645, 3.313, 15.829], [2.513, 3.996, 17.501], [0.736, 1.213, 11.871], [10.148, 4.346, 16.807], [2.672, 6.418, 19.195], [1.06, 2.989, 14.72], [0.388, 9.096, 13.048], [8.622, 5.395, 15.309], [5.102, 5.142, 15.249], [4.366, 2.31, 12.122]]}, "structure_after_r2SCAN": {"cell_angstrom": [10.5, 10.5, 28.0], "elements": "O O O O O Si Si O O O O O O O Si O O Si O O O Si Si Si Si O O Si O O O Si O Si O O O O O O O Si O O O Si O Si O O Si Si O O Si O Si O O Si Si O O O Si O Si O O Si O Si O O O O Hf Hf O Hf Hf O O O O O O O O Hf O O Hf Hf O Hf O Hf Hf O O O Hf O Hf Hf O Hf O Hf O O O O Hf O Hf Hf O Hf O Hf O Hf O O O O O O O O O O O O O O O Hf Hf Hf O O La O O O O O O O La Ge Ge", "tags": "00010000110000011110000101110100111110010010011010111110110100111001111021121221221111122221212221111121122211212212122211121112221211222121211211111111111", "positions_angstrom": [[8.595, 2.858, 5.309], [7.49, 2.323, 7.62], [4.572, 2.184, 7.904], [5.892, 4.479, 11.365], [8.938, 7.068, 8.561], [7.246, 3.088, 6.21], [4.482, 1.883, 6.315], [7.182, 4.684, 6.493], [8.16, 3.543, 12.239], [4.712, 0.151, 9.482], [0.291, 10.341, 7.974], [3.583, 8.041, 5.857], [9.866, 8.601, 6.268], [5.073, 6.066, 6.422], [10.054, 2.414, 5.912], [10.369, 4.694, 11.686], [3.556, 3.983, 12.246], [4.267, 1.687, 9.379], [0.863, 6.425, 14.448], [5.875, 2.416, 5.63], [7.478, 7.368, 6.459], [3.532, 6.531, 6.461], [8.811, 2.454, 8.542], [5.553, 7.907, 11.379], [6.568, 6.095, 6.996], [8.903, 3.636, 9.607], [2.703, 1.865, 9.859], [4.407, 7.977, 15.509], [2.935, 6.519, 7.982], [3.594, 4.983, 9.889], [10.207, 0.818, 5.574], [3.209, 9.513, 6.445], [5.802, 2.577, 13.199], [9.897, 8.888, 11.806], [2.355, 9.918, 10.537], [3.823, 5.154, 14.578], [8.942, 1.125, 9.431], [2.65, 5.409, 5.648], [6.499, 6.269, 8.617], [5.134, 2.36, 10.546], [4.184, 0.282, 6.07], [2.167, 3.931, 6.189], [1.016, 5.828, 9.648], [8.343, 9.506, 8.086], [10.048, 2.59, 7.522], [7.69, 6.746, 9.605], [3.267, 1.14, 12.358], [9.527, 10.202, 8.984], [8.199, 5.729, 10.727], [0.786, 3.398, 5.485], [4.378, 5.116, 11.293], [2.15, 0.936, 11.11], [10.035, 9.446, 10.294], [4.396, 8.316, 10.315], [0.676, 6.067, 11.219], [2.064, 4.099, 7.823], [3.609, 9.486, 9.579], [4.784, 6.554, 11.909], [1.741, 9.798, 5.85], [8.919, 4.339, 11.034], [8.673, 8.107, 7.292], [3.147, 9.31, 8.047], [10.206, 7.303, 11.546], [6.019, 8.775, 12.662], [7.472, 8.911, 13.488], [3.262, 2.797, 5.784], [2.335, 5.307, 8.894], [6.942, 7.852, 10.507], [8.506, 9.541, 12.342], [6.636, 3.891, 12.685], [8.269, 7.597, 13.947], [0.245, 10.005, 6.384], [4.482, 3.287, 22.359], [10.581, 10.346, 18.631], [6.635, 5.029, 13.825], [2.041, 3.287, 22.42], [9.507, 1.756, 18.324], [3.19, 5.036, 21.994], [9.69, 8.536, 20.405], [1.478, 10.544, 17.095], [0.602, 6.785, 20.895], [9.731, 10.291, 22.356], [5.706, 6.878, 18.774], [10.767, 6.744, 18.845], [2.651, 1.733, 17.248], [5.689, 7.227, 14.858], [5.607, 10.283, 18.685], [9.73, 3.29, 22.358], [7.289, 3.288, 22.413], [3.189, 1.536, 21.993], [6.97, 1.538, 20.595], [0.507, 8.648, 16.54], [8.436, 5.038, 21.987], [4.286, 5.394, 18.3], [2.041, 10.284, 22.418], [0.604, 3.288, 20.89], [9.693, 1.544, 20.402], [1.451, 3.35, 16.735], [6.889, 3.1, 16.994], [3.913, 7.011, 16.702], [2.045, 6.052, 12.035], [1.574, 10.457, 15.062], [3.19, 8.535, 21.996], [5.749, 4.854, 16.597], [4.236, 8.337, 18.38], [5.852, 6.788, 20.885], [6.966, 5.038, 20.596], [8.437, 8.537, 21.988], [7.278, 9.961, 14.716], [6.732, 10.245, 16.646], [4.442, 1.538, 20.408], [8.008, 9.127, 17.59], [7.29, 6.789, 22.411], [4.483, 10.29, 22.365], [9.684, 8.309, 18.112], [4.441, 8.542, 20.408], [4.37, 1.382, 18.261], [8.439, 1.538, 21.985], [1.718, 1.537, 20.604], [0.605, 10.286, 20.889], [8.749, 6.571, 17.283], [9.678, 5.126, 18.293], [8.334, 3.516, 18.393], [5.852, 3.288, 20.886], [10.621, 1.605, 16.605], [7.944, 1.277, 17.24], [0.448, 3.268, 18.689], [1.716, 5.039, 20.608], [2.043, 6.786, 22.426], [4.486, 6.788, 22.362], [2.996, 9.988, 18.253], [7.291, 10.289, 22.413], [5.376, 3.224, 18.693], [4.925, 9.246, 16.364], [9.687, 5.044, 20.403], [4.439, 5.042, 20.406], [9.731, 6.787, 22.367], [5.528, 1.548, 16.624], [1.718, 8.532, 20.607], [1.267, 8.422, 14.632], [5.852, 10.289, 20.89], [2.113, 5.015, 13.771], [3.2, 8.251, 14.481], [6.968, 8.539, 20.596], [10.661, 1.31, 13.924], [8.03, 3.606, 15.525], [2.924, 4.406, 17.277], [0.756, 1.358, 11.732], [10.527, 4.732, 16.554], [3.102, 6.829, 18.973], [1.383, 3.322, 14.566], [0.447, 9.291, 12.994], [8.94, 5.717, 15.04], [5.435, 5.515, 15.032], [4.426, 2.392, 12.145]]}, "run_times": ["melt and quench of 2 cells with the learned potential PET-MAD, 64 runs (155 atoms): 2,180 to 5,433 s each on 4 vCPUs (AMD EPYC, Intel Xeon).", "r²SCAN relaxation, 128 runs (155 atoms): 104 to 811 s each on 16 vCPUs (AMD EPYC, Intel Xeon).", "HSE06 single point, 4 runs (155 atoms): 494 to 588 s each on 16 vCPUs (AMD EPYC)."]}